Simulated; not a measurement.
{"formula": "LuFeO3", "space_group": "Pnma", "property": "relaxed structure and ground state", "method": {"name": "revPBE", "program": "dft", "in_general": "The crystal is relaxed with density functional theory in a plane-wave PAW code, using revPBE, a GGA functional, with spin. DFT starts from a learned potential's guess (PET-MAD or PET-OMat) where that lies near the starting structure, and from the starting structure too where the guess goes far. A few collinear magnetic orders are tried wherever a moment survives, and the relaxation keeps the starting symmetry unless such an order lowers it. All this is at 0 K, for perfectly ordered crystals, without zero-point energy, spin–orbit coupling, a Hubbard U or long-range dispersion forces."}, "structure": {"cell": {"a": 5.626, "b": 7.717, "c": 5.253}, "sites": [["Lu", "4c", 0.0732, 0.25, 0.4764], ["Fe", "4a", 0, 0, 0], ["O", "4c", 0.4517, 0.25, 0.6257], ["O", "8d", 0.1926, 0.5642, 0.6922]], "relaxed_in": "revPBE", "starting_structure": "a measured one from the Crystallography Open Database", "before_relaxation": {"space_group": "Pnma", "cell": {"a": 5.547, "b": 7.565, "c": 5.213}, "sites": [["Lu", "4c", 0.0715, 0.25, 0.48], ["Fe", "4a", 0, 0, 0], ["O", "4c", 0.4539, 0.25, 0.6199], ["O", "8d", 0.1929, 0.5621, 0.6893]]}}, "values": {"volume_Å3_per_atom": 11.4, "density_g_per_cm3": 8.12, "formation_energy_eV_per_atom": -2.226, "band_gap_eV": 0.72, "least_direct_gap_eV": 0.72, "magnetic_order": "antiferromagnetic", "net_spin_moment_μB_per_formula_unit": 0.0, "largest_atomic_spin_moment_μB": 3.59}, "measured": ["Measured at an unlisted temperature: a = 5.547 Å, b = 7.565 Å and c = 5.213 Å (Marezio et al., Acta Crystallographica B 26, 2008, 1970; COD 2107090). The relaxed volume is 4.3% larger. In the measured cell, the relaxed fractional coordinates put every atom within 0.04 Å of its measured place."], "notes_on_the_results": {"notes": ["Relaxed LuFeO₃: space group Pnma, 20 atoms in the primitive cell, 11.40 Å³ per atom, 8.12 g/cm³", "Neighbours: Lu has 8 O (6 at 2.20 to 2.45 and 2 at 2.76 Å) [1 more O at 3.24 Å]. Fe has 6 O (2 at 2.01 and 4 at 2.06 Å) [FeO₆ octahedron]. O1 has 2 Fe at 2.06 Å and 2 Lu at 2.20 and 2.27 Å. O2 has 2 Fe at 2.01 and 2.06 Å and 3 Lu (1 at 2.25, 1 at 2.45 and 1 at 2.76 Å). The shortest Lu–Fe distance is 3.08 Å, Lu–Lu 3.68 Å and Fe–Fe 3.85 Å.", "Formation energy: −2.226 eV per atom, from hcp Lu (space group P6_3/mmc), ferromagnetic bcc Fe (space group Im-3m) and O₂ molecules.", "Magnetism: antiferromagnetic, with no net moment. Spins are opposed in all of the Fe–Fe pairs at 3.85 Å and in none at 5.25 Å. The spins form alternating (110) layers, 2.3 Å apart. The pairs that O bridges at over 140° are Fe–O–Fe at 3.85 Å (142°), all opposed. The moments within atomic spheres, whose radii are about 0.4 of each atom's shortest bond and so grow with it, are Fe ±3.59 μB.", "This is the lowest state found from 30 collinear starts. On one structure close to the final one, rougher runs with fewer k-points give the states these energies in meV per Fe, by the share of Fe–Fe pairs that are opposed: this order (all at 3.85 Å and none at 5.25 Å), −285; 2/3 at 3.85 Å and none at 5.25 Å, −205; 2/3 at 3.85 Å and all at 5.25 Å, −182; 1/3 at 3.85 Å and all at 5.25 Å, −102; parallel, 0. With each relaxed and with the full k-points, this state lies 255 meV per Fe below parallel spins. The list leaves out further states, from −84 up. In the list, the states at −102 and 0 are metals.", "Band gap (revPBE): 0.72 eV, direct, at the zone-boundary point k = (0, 0.5, 0.5). Here k is in the reciprocal axes of the conventional cell."]}, "run_times": {"this_calculation": ["revPBE single point, 21 runs (20 atoms): from 10 s (36 k-points, spin-polarised) to 34 s (72 k-points, spin-polarised, light settings) on 4 vCPUs, summing to 7.4 min.", "revPBE single point, 19 runs (spin-polarised): from 9 s (20 atoms, 90 k-points, light settings) to 40 s (20 atoms, 420 k-points) on 16 vCPUs (AMD EPYC), summing to 6.1 min.", "revPBE relaxation, 4 runs (20 atoms, spin-polarised): from 21 s (90 k-points, 6 steps) to 49 s (420 k-points, 5 steps) on 16 vCPUs (AMD EPYC), summing to 2.5 min.", "revPBE single point with band energies, 2 runs (20 atoms, 180 k-points, spin-polarised): 12 s (bands at 29 k-points) and 24 s (bands at 165 k-points) on 16 vCPUs (AMD EPYC).", "Together these used 2.9 vCPU-hours."]}}